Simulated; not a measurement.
{"step": "cyclo[C(CH2CH3)(Si)CHCHCHCH]* → (EtCp)* + Si*", "abbreviations": {"EtCp": "ethylcyclopentadienyl, C7H9"}, "face": "δ-Ni₂Si(100)", "about": "Part of a network of reactions for the thermal atomic layer deposition of Ni2Si on itself. The slab was cut from the crystal at rev-vdW-DF2's lattice (a = 5.016, b = 3.715, c = 7.040 Å), and is 6.9 Å thick, with its lowest 44% of atoms held and Ni outermost. In rev-vdW-DF2 it had the lowest surface energy, by only 1 to 3%, of 57 endings of 9 low-index faces that aren't polar, each in its smallest cell, at chemical potentials midway between those of the film's equilibria with its two neighbouring solids. In rev-vdW-DF2's tests of this slab with Cl, CO and an adatom, a finer k-mesh than the energies' moved an energy of adsorption by up to 0.007 eV (0.5%), a wider cell (where the site was the same) by 0.009 eV (0.7%), and more held layers by 0.07 eV (5.0%), where the percentages are of those energies' mean size. The film is taken to be this form of the crystal, though it may grow in another, or be amorphous.", "method": "Plane-wave PAW DFT in our DFT code. rev-vdW-DF2 made the structures and vibrations, from starts that learned potentials proposed, and r²SCAN+rVV10, optB88-vdW and RPBE are single points on those structures. optB88-vdW is close kin to rev-vdW-DF2, so their agreement shows little, and RPBE has no dispersion, so it binds large fragments too weakly. A star marks what is adsorbed. Each fragment is alone in its cell on a clean face, where a film that grows is crowded and rough. Energies are electronic, with no zero-point energy unless they say so. The slab is Ni48Si24, with its lowest 32 atoms held, in a cell of 1.05 nm² by 25 Å, with a dipole correction. Its k-mesh is 2×2 shifted for structures and 3×3 for energies, which are extrapolated from a Gaussian smearing of 0.2 eV. Each energy had a search for lower electronic states. rev-vdW-DF2's also tested for a magnet, and the other methods have spin only where it found one. Wavenumbers are with the slab held still, so by the reduced mass the stretch of a bond to one of its atoms is too low, by up to about half where that atom is much the lighter. Reactants and products are each at their lowest found, and apart, from runs that aren't among those timed here. Atoms count as bonded within 1.22 times the sum of their covalent radii plus 0.1 Å, and hollows of different stacking aren't told apart.", "search": "The learned potential PET-MAD began 18 scans and 40 guesses with the bonds half made, and refined the lowest, which it also tried at 24 other places. Another learned potential climbed from 32 copies of the lowest tops. DFT tried 4 of the lowest paths, and a lower one may exist. Moves between sites and conformers are taken to be faster than the step. One calculator jumped between all these structures, which is the likely cause of any warning on its trajectory's energy.", "known_errors": ["Against 15 barriers of small molecules on Ru, Rh, Ir and NiAl, derived from measurements (three are those of functionals that match molecular beams, one of them RPBE), the mean absolute error was 0.41 eV (46% of the mean size) in rev-vdW-DF2, 0.50 (55%) in r²SCAN+rVV10, 0.35 (39%) in optB88-vdW and 0.16 (18%) in RPBE. On average rev-vdW-DF2 put the 7 from the gas 0.56 eV (77%) too low, the 5 splittings on the surface 0.29 eV (31%) too low and the 3 recombinations 0.28 eV (22%) too high. In rev-vdW-DF2, 29 differences between them of over 0.2 eV (0.87 on average) were 58% off, and 86% had the right sign. So rev-vdW-DF2 missed our pass mark (0.2 eV and 25%, with differences under 50% off and 85% right in sign). RPBE met it. Trends between faces are barely tested. No measured case had a halogen, a precursor or a large ligand, or was on Mo or a silicide.", "A random 162 steps were searched again on PET-MAD alone, about three times as hard and from another seed. In rev-vdW-DF2 its top was over 0.1 eV lower (about 14% of a typical barrier) in 24, and that much higher in 11. Only 10 of the lower ones were converged saddles that lead to the products, and those were at most 0.5 eV lower.", "As a test of the program alone, VASP made r²SCAN+rVV10 single points on the same structures for 1099 steps of smaller fragments without spin. Its barriers differed from our DFT code's by a mean 0.004 eV (0.6% of their mean size), and by at most 0.03."], "outcome": "The top is a saddle that was converged on DFT's forces, with a negative curvature along its mode. DFT relaxations from its two sides gave the structures before and after it. Those could stop at 0.05 eV/Å, so either may be a shelf and no true minimum.", "top_above_the_reactants_eV": {"rev-vdW-DF2": 0.72, "r²SCAN+rVV10": 0.83, "optB88-vdW": 0.69, "RPBE": 0.62, "range": "0.21 eV, 29% of their mean size (0.14 eV without RPBE)"}, "reaction_energy_eV": {"rev-vdW-DF2": 0.09, "r²SCAN+rVV10": 0.25, "optB88-vdW": 0.0, "RPBE": 0.0, "range": "0.25 eV, of values near zero (0.25 eV without RPBE)", "signs": "too near zero to tell"}, "rates": {"about": "By transition-state theory, at kT/h over the highest in free energy of the top and the two sides, with no tunnelling, diffusion or count of equivalent paths. Where two fragments meet, a constant is per site, and is to be multiplied by both coverages. The adsorbate's atoms vibrate harmonically on a rigid slab, with imaginary modes and those under 50 cm⁻¹ raised to that, which understates the entropy of what is loosely bound.", "°C": [200, 300, 400], "forward": {"rev-vdW-DF2_zero_point_change_to_the_top_eV": -0.04, "rev-vdW-DF2_prefactor_over_the_top_at_300_°C_per_s": "1.9e+13", "log10_rate_constant_per_s": {"rev-vdW-DF2": [6.0, 7.3, 8.3], "r²SCAN+rVV10": [4.8, 6.4, 7.4], "optB88-vdW": [6.3, 7.6, 8.5], "RPBE": [7.0, 8.2, 9.0], "range": [2.2, 1.8, 1.6], "range_without_RPBE": [1.5, 1.2, 1.1]}}, "backward": {"rev-vdW-DF2_zero_point_change_to_the_top_eV": -0.03, "rev-vdW-DF2_prefactor_over_the_top_at_300_°C_per_s": "2.4e+12", "log10_rate_constant_per_s": {"rev-vdW-DF2": [6.0, 7.1, 7.9], "r²SCAN+rVV10": [6.5, 7.5, 8.3], "optB88-vdW": [5.3, 6.6, 7.4], "RPBE": [6.0, 7.1, 7.9], "range": [1.2, 0.9, 0.9], "range_without_RPBE": [1.2, 0.9, 0.9]}}}, "in_rev-vdW-DF2": {"apart": {"cyclo[C(CH2CH3)(Si)CHCHCHCH]*": "Si to 3 Ni and 3 Si; C to 1 Ni (×4)", "(EtCp)*": "C to 1 Ni (×4)", "Si*": "Si to 4 Ni and 1 Si"}, "along_the_path": {"before": {"eV_against_the_top_on_the_structures_mesh": -0.73, "parting_C8–Si9_Å": 1.98, "bonded": "Si to 3 Ni and 3 Si; C to 1 Ni (×4)"}, "top": {"eV_against_the_top_on_the_structures_mesh": 0.0, "parting_C8–Si9_Å": 2.94, "bonded": "Si to 3 Ni and 3 Si; C to 1 Ni (×4)"}, "after": {"eV_against_the_top_on_the_structures_mesh": -0.28, "parting_C8–Si9_Å": 3.93, "bonded": "Si to 3 Ni and 3 Si; C to 1 Ni (×2); C to 2 Ni (×2)"}}, "at_the_top": {"bonds_to_the_slab_Å": {"Si9–Ni(s)": [2.35, 2.35, 2.45], "Si9–Si(s)": [2.55, 2.55, 2.63], "C10–Ni(s)": [2.17], "C12–Ni(s)": [2.08], "C14–Ni(s)": [2.08], "C16–Ni(s)": [2.17]}, "own_bonds_Å": {"C1–C5": 1.53, "C5–C8": 1.51, "C8–C10": 1.44, "C10–C12": 1.43, "C12–C14": 1.49, "C8–C16": 1.45, "C14–C16": 1.43}, "bader_charge_e": -0.01, "bader_charges_e": {"C1": 0.03, "C5": 0.06, "C8": -0.04, "Si9": 0.26, "C10": -0.12, "C12": -0.13, "C14": -0.13, "C16": -0.12}, "work_function_eV": {"clean": 4.95, "with_it": 4.17}, "d_band_centre_of_the_bonded_atoms_when_clean_eV": -1.52, "largest_move_of_a_slab_atom_Å": 0.29, "wavenumbers_cm-1": "92i 54 107 122 133 144 155 226 242 266 274 305 322 415 564 574 614 724 734 753 755 790 820 871 932 968 996 1033 1035 1042 1152 1194 1236 1255 1271 1311 1352 1365 1381 1420 1444 1450 2861 2937 2950 2997 3013 3055 3065 3084 3098", "structure_Å": "C1 0.00 0.00 3.68; H2 -0.15 -0.59 2.76; H3 1.06 -0.09 3.96; H4 -0.60 -0.46 4.47; C5 -0.40 1.46 3.48; H6 -0.23 2.00 4.44; H7 -1.49 1.54 3.30; C8 0.35 2.23 2.43; Si9 -1.17 0.66 0.47; C10 1.75 2.03 2.15; H11 2.32 1.18 2.54; C12 2.33 3.28 1.75; H13 3.36 3.57 1.99; C14 1.24 4.29 1.76; H15 1.45 5.34 2.00; C16 0.04 3.61 2.14; H17 -0.85 4.10 2.54; Ni(s) -1.17 0.66 -1.98; Si(s) -2.83 -1.09 -0.58; Si(s) -1.67 2.89 -0.67; Si(s) 1.08 0.29 -0.67; Ni(s) -3.22 1.16 -0.57; Ni(s) -0.56 -1.36 -0.58; Ni(s) 2.51 2.00 0.12; Ni(s) -0.04 4.40 0.11"}}, "notes_on_the_results": {"doubts": ["Si* moves an atom of the slab by 0.76 Å, so it doesn't simply lie on the face as that was cut."]}, "run_times": ["a search for a fragment's poses with the learned potential PET-MAD (89 atoms): 348 s on 16 vCPUs (AMD EPYC).", "a search for a step's saddles with the learned potential PET-MAD (89 atoms): 804 s on 16 vCPUs (AMD EPYC).", "rev-vdW-DF2 search for a saddle and its ends in our DFT code, with the learned potential PET-MAD choosing the steps, 2 runs (89 atoms): 411 to 552 s each on 16 vCPUs (AMD EPYC).", "rev-vdW-DF2 relaxation of a slab in our DFT code (72 atoms): 23 s on 16 vCPUs (AMD EPYC).", "rev-vdW-DF2 single point on a slab in our DFT code, with a search for lower electronic states, 3 runs (72 to 89 atoms): 17 to 299 s each on 16 vCPUs (AMD EPYC).", "r²SCAN+rVV10 single point on a slab in our DFT code, with a search for lower electronic states, 2 runs (72 to 89 atoms): 100 to 142 s each on 16 vCPUs (AMD EPYC).", "optB88-vdW single point on a slab in our DFT code, with a search for lower electronic states, 2 runs (72 to 89 atoms): 37 to 61 s each on 16 vCPUs (AMD EPYC).", "RPBE single point on a slab in our DFT code, with a search for lower electronic states, 2 runs (72 to 89 atoms): 30 to 40 s each on 16 vCPUs (AMD EPYC).", "searches for saddles and their ends with a learned potential, and not DFT (89 atoms): 32 s on one shared H100.", "rev-vdW-DF2 force constants of an adsorbate by finite differences in our DFT code, 3 runs (89 atoms): 424 to 463 s each on 16 vCPUs (AMD EPYC)."]}